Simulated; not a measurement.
{"material": "Fd-3m YRh₂(111) on I4/mmm MoSi₂(110)", "family": "joints between two conductors", "design": {"substrate": "MoSi2", "film": "YRh2", "fit": 1}, "method": "One abrupt interface between two stoichiometric slabs in vacuum, at 0 K, with the film strained to the substrate. Indices are on the axes of each space group's standard setting. Each crystal was relaxed beforehand in r²SCAN+rVV10 in VASP. The learned potential PET-MAD ranked its faces and endings, and with D3 chose the arrangement, and but for magnetic metals and some other magnets set the film's thinning and inner displacements and each slab's far face, which DFT holds as they are. r²SCAN+rVV10 in our DFT code (PAW, 480 eV, dipole correction) relaxed up to 6 Å on each side of the interface, and the same atoms of each slab alone, for up to three pairs of endings. The values are those of the pair with the highest work of separation less the cost of its two cuts, which is the potential's less what the bare slabs gain in DFT.", "check_against_measurements": {"summary": "The works were compared with published values for 30 pairs. The 6 pairs of solid elements, whose values rest on estimated surface energies, were 0.27 J/m² off (root mean square), but the 24 of a metal on a carbide, nitride or boride, mostly measured as liquid drops and then raised by 28% (the median by which the solid metals' calculated surface energies exceed their liquids' measured surface tensions), were 1.3 J/m² too high on average, and their differences hardly beat predicting none (1.15 against 1.26 J/m²). The work functions of 41 faces, nearly all of elements, were 0.31 eV off, and 0.11 eV too low on average. Works between other compounds, and the distance, are unchecked. About a fifth of the library was added after this comparison: most of its magnets, ordered alloys and semimetals, every crystal of over 24 atoms, and those with Pr, Nd or a noble gas.", "properties": {"work of separation": {"bar": "missed, with an error in a change of 1.18 J/m², against a bar of 0.45 and 1.44 for predicting no change", "least_change_taken_as_resolved": "1.45 J/m²"}, "contact potential": {"bar": "missed, with an error in a change of 0.41 eV, against a bar of 0.30 and 0.82 for predicting no change", "least_change_taken_as_resolved": "0.45 eV"}}}, "warnings": ["Nothing tests how far the two crystals would react in time, or whether this interface could be grown. Other faces, endings or oxygen contents can give very different values."], "substrate": {"formula": "MoSi2", "space_group": "I4/mmm", "lattice_lengths_A": [3.198, 3.198, 7.817], "face": "(110)", "cells_in_the_ending": 1, "outer_planes_before_relaxing": "MoSi₂, MoSi₂ at 2.3 Å", "on_the_relaxed_bare_face": "each element's outermost atom lies at a depth of 0.0 Å for Si and 0.1 Å for Mo", "bare_work_function_eV": 4.17}, "film": {"formula": "YRh2", "space_group": "Fd-3m", "lattice_lengths_A": [7.482, 7.482, 7.482], "face": "(111)", "cells_in_the_ending": 1, "outer_planes_before_relaxing": "Rh, Y at 0.5 Å, Rh₃ at 2.2 Å", "on_the_relaxed_bare_face": "each element's outermost atom lies at a depth of 0.0 Å for Rh and 0.4 Å for Y", "note": "The lattice lengths are the unstrained crystal's, and the bare levels the strained film's.", "bare_work_function_eV": 3.38}, "fit": "3 cells of YRh₂(111) on 4 of MoSi₂(110), with [11-2] along [1-11], in 70.7 Å² and 126 atoms; the film is strained by −1.3% and −1.5% in the plane and +1.4% along its normal", "values": {"work_of_separation_J_per_m2": 3.5, "shortest_distance_across_A": 2.37, "contact_potential_eV": -0.79}, "standard_errors": {}, "definitions": {"work_of_separation_J_per_m2": "The energy to part the interface into two relaxed slabs, with the film still strained.", "shortest_distance_across_A": "The shortest distance between an atom of the substrate and one of the film.", "contact_potential_eV": "The film's work function less the substrate's, on the bare faces that join."}, "search": ["the learned potential PET-MAD, with D3's dispersion, relaxed 30 placings of 3 pairs of endings, and has a work of separation of 3.62 J/m² for this one", "MoSi₂ ends, before relaxing and in one cell of its face, in MoSi₂, MoSi₂ at 2.3 Å", "YRh₂ ends, before relaxing and in one cell of its face, in Rh, Y at 0.5 Å, Rh₃ at 2.2 Å"], "other_endings": ["in the same DFT with YRh₂ ending in Y, Rh at 0.5 Å, Y at 1.1 Å, Rh₃ at 2.7 Å, which ranks 0.35 J/m² behind: contact potential −0.55 eV and work of separation 3.29 J/m², with a bare work function of 3.63 eV for YRh₂ and Rh–Si nearest across (its joined cell's furthest atom, of Y, moved 0.60 Å)"], "bonding": "shortest distance across 2.37 Å (Rh–Si, the film's atom first); contacts within 1.17 times their covalent radii and 0.7 Å of both atoms' shortest: Rh–Si 8.5 per nm² at 2.37–2.41 Å, Rh–Mo 4.2 per nm² at 2.71–2.82 Å, Y–Si 8.5 per nm² at 2.95–2.98 Å, Y–Mo 4.2 per nm² at 3.03–3.09 Å", "structure": {"cell_A": [[9.031, 0.0, 0.0], [-4.502, 7.829, 0.0], [0.0, 0.0, 40.32]], "symbols": "Mo Si Si Mo Si Si Mo Si Si Mo Si Si Mo Si Si Mo Si Si Mo Si Si Mo Si Si Mo Si Si Mo Si Si Mo Si Si Mo Si Si Mo Si Si Mo Si Si Mo Si Si Mo Si Si Mo Si Si Mo Si Si Mo Si Si Mo Si Si Mo Si Si Mo Si Si Mo Si Si Mo Si Si Y Rh Rh Rh Y Rh Y Rh Rh Rh Y Rh Y Rh Rh Rh Y Rh Y Rh Rh Rh Y Rh Y Rh Rh Rh Y Rh Y Rh Rh Rh Y Rh Y Rh Rh Rh Y Rh Y Rh Rh Rh Y Rh Y Rh Rh Rh Y Rh", "substrate_atoms": 72, "positions_from_the_learned_potential_A": [[1.14, 1.96, 7.46], [-1.14, 3.28, 7.38], [3.41, 0.65, 7.38], [0.0, 0.0, 9.65], [2.25, 1.31, 9.61], [0.02, 2.61, 9.61], [1.13, 1.96, 11.87], [-1.13, 3.27, 11.87], [3.4, 0.65, 11.87], [-4.5, 7.83, 14.11], [2.25, 1.31, 14.12], [0.01, 2.61, 14.13], [1.12, 1.96, 16.35], [-1.15, 3.27, 16.46], [3.39, 0.65, 16.37], [4.53, 7.83, 18.48], [2.23, 1.31, 18.66], [0.07, 2.65, 18.62], [-1.11, 5.88, 7.46], [-3.39, 7.19, 7.38], [1.16, 4.56, 7.38], [-2.25, 3.92, 9.65], [0.0, 5.23, 9.61], [-2.24, 6.52, 9.61], [-1.12, 5.87, 11.87], [-3.38, 7.18, 11.87], [1.15, 4.56, 11.87], [6.78, 3.91, 14.12], [-0.01, 5.22, 14.11], [-2.23, 6.51, 14.11], [-1.12, 5.86, 16.36], [-3.37, 7.17, 16.34], [1.14, 4.56, 16.35], [-2.24, 3.93, 18.71], [0.04, 5.24, 18.59], [-2.24, 6.56, 18.59], [5.65, 1.96, 7.46], [3.38, 3.28, 7.38], [7.92, 0.65, 7.38], [4.52, 0.0, 9.65], [6.77, 1.31, 9.61], [4.53, 2.61, 9.61], [5.65, 1.96, 11.87], [3.38, 3.27, 11.87], [7.91, 0.65, 11.87], [0.01, 7.83, 14.11], [6.76, 1.32, 14.12], [4.54, 2.6, 14.12], [5.65, 1.97, 16.36], [3.39, 3.26, 16.36], [7.91, 0.65, 16.36], [4.52, 0.0, 18.48], [6.73, 1.24, 18.62], [4.49, 2.53, 18.62], [3.4, 5.88, 7.46], [1.13, 7.19, 7.38], [5.67, 4.56, 7.38], [2.27, 3.92, 9.65], [4.52, 5.23, 9.61], [2.28, 6.52, 9.61], [3.4, 5.87, 11.87], [1.13, 7.18, 11.87], [5.66, 4.56, 11.87], [2.26, 3.92, 14.11], [4.52, 5.22, 14.12], [2.28, 6.52, 14.12], [3.41, 5.87, 16.35], [1.14, 7.18, 16.37], [5.68, 4.55, 16.46], [2.27, 3.91, 18.48], [4.53, 5.29, 18.62], [2.29, 6.5, 18.66], [2.3, 6.56, 32.94], [4.53, 2.67, 31.53], [6.82, 1.34, 31.52], [4.53, 0.02, 31.53], [2.29, 6.57, 29.79], [5.28, 1.35, 29.42], [-0.74, 1.34, 28.79], [6.04, 0.04, 27.17], [3.79, 6.56, 27.16], [6.04, 2.65, 27.17], [-0.73, 1.35, 25.51], [2.29, 6.56, 24.96], [5.28, 1.32, 24.44], [3.05, 5.25, 22.75], [0.77, 6.54, 22.77], [7.54, 0.05, 22.77], [5.27, 1.31, 21.21], [4.08, 3.95, 20.52], [2.29, 1.35, 32.94], [0.02, 5.28, 31.53], [2.31, 3.95, 31.52], [0.02, 2.63, 31.53], [2.28, 1.35, 29.79], [0.77, 3.96, 29.42], [3.78, 3.95, 28.79], [1.53, 2.65, 27.17], [3.78, 1.34, 27.16], [1.53, 5.26, 27.17], [3.79, 3.96, 25.51], [2.27, 1.35, 24.96], [0.79, 3.95, 24.42], [3.02, 0.01, 22.78], [0.76, 1.35, 22.75], [3.05, 2.65, 22.77], [0.8, 3.95, 21.18], [-0.85, 6.33, 20.56], [-2.22, 3.95, 32.94], [0.01, 0.06, 31.53], [-2.21, 6.56, 31.52], [4.54, 5.24, 31.53], [-2.23, 3.96, 29.79], [-3.74, 6.57, 29.42], [-0.73, 6.56, 28.79], [-2.98, 5.26, 27.17], [-0.73, 3.95, 27.16], [1.52, 0.04, 27.17], [-0.73, 6.56, 25.52], [-2.24, 3.95, 25.04], [-3.75, 6.58, 24.42], [-1.49, 2.65, 22.88], [5.3, 3.95, 22.87], [-1.48, 5.24, 22.9], [-3.74, 6.58, 21.17], [-0.87, 1.59, 20.52]], "relaxed_positions_A": [[1.14, 1.96, 7.46], [-1.14, 3.28, 7.38], [3.41, 0.65, 7.38], [0.0, 0.0, 9.65], [2.25, 1.31, 9.61], [0.02, 2.61, 9.61], [1.13, 1.96, 11.87], [-1.13, 3.27, 11.87], [3.4, 0.65, 11.87], [-4.5, 7.83, 14.12], [2.25, 1.31, 14.12], [0.01, 2.61, 14.14], [1.12, 1.97, 16.37], [-1.15, 3.28, 16.46], [3.39, 0.65, 16.38], [4.51, 7.85, 18.54], [2.24, 1.32, 18.65], [0.09, 2.68, 18.63], [-1.11, 5.88, 7.46], [-3.39, 7.19, 7.38], [1.16, 4.56, 7.38], [-2.25, 3.92, 9.65], [0.0, 5.23, 9.61], [-2.24, 6.52, 9.61], [-1.12, 5.87, 11.87], [-3.38, 7.18, 11.87], [1.15, 4.56, 11.87], [6.78, 3.91, 14.13], [-0.0, 5.22, 14.13], [-2.23, 6.52, 14.13], [-1.13, 5.86, 16.37], [-3.37, 7.19, 16.38], [1.14, 4.57, 16.38], [-2.24, 3.94, 18.72], [0.03, 5.26, 18.64], [-2.22, 6.56, 18.64], [5.65, 1.96, 7.46], [3.38, 3.28, 7.38], [7.92, 0.65, 7.38], [4.52, 0.0, 9.65], [6.77, 1.31, 9.61], [4.53, 2.61, 9.61], [5.65, 1.96, 11.87], [3.38, 3.27, 11.87], [7.91, 0.65, 11.87], [0.02, 7.83, 14.12], [6.77, 1.32, 14.13], [4.54, 2.61, 14.13], [5.66, 1.97, 16.4], [3.38, 3.27, 16.39], [7.92, 0.65, 16.39], [4.51, -0.0, 18.5], [6.69, 1.23, 18.67], [4.5, 2.5, 18.67], [3.4, 5.88, 7.46], [1.13, 7.19, 7.38], [5.67, 4.56, 7.38], [2.27, 3.92, 9.65], [4.52, 5.23, 9.61], [2.28, 6.52, 9.61], [3.4, 5.87, 11.87], [1.13, 7.18, 11.87], [5.66, 4.56, 11.87], [2.27, 3.92, 14.12], [4.52, 5.22, 14.14], [2.28, 6.52, 14.12], [3.41, 5.87, 16.37], [1.14, 7.18, 16.38], [5.68, 4.55, 16.46], [2.29, 3.91, 18.54], [4.54, 5.32, 18.63], [2.29, 6.51, 18.65], [2.29, 6.54, 32.93], [4.52, 2.64, 31.51], [6.81, 1.31, 31.51], [4.52, -0.01, 31.51], [2.27, 6.54, 29.78], [5.27, 1.32, 29.41], [-0.75, 1.32, 28.78], [6.03, 0.01, 27.16], [3.78, 6.53, 27.15], [6.03, 2.62, 27.15], [-0.73, 1.32, 25.5], [2.29, 6.54, 24.97], [5.27, 1.3, 24.43], [3.05, 5.25, 22.76], [0.77, 6.53, 22.81], [7.53, 0.04, 22.82], [5.23, 1.24, 21.24], [4.14, 3.95, 20.52], [2.28, 1.32, 32.93], [0.01, 5.25, 31.51], [2.3, 3.92, 31.51], [0.0, 2.6, 31.51], [2.27, 1.32, 29.78], [0.76, 3.93, 29.41], [3.77, 3.93, 28.78], [1.52, 2.62, 27.16], [3.77, 1.31, 27.15], [1.52, 5.23, 27.15], [3.78, 3.94, 25.5], [2.26, 1.33, 24.97], [0.79, 3.94, 24.42], [3.01, 0.01, 22.81], [0.76, 1.34, 22.76], [3.04, 2.63, 22.82], [0.83, 3.94, 21.19], [-0.91, 6.24, 20.64], [-2.23, 3.93, 32.93], [0.0, 0.03, 31.51], [-2.22, 6.53, 31.51], [4.53, 5.21, 31.51], [-2.25, 3.93, 29.78], [-3.75, 6.54, 29.41], [-0.74, 6.54, 28.78], [-2.99, 5.23, 27.16], [-0.74, 3.92, 27.15], [1.51, 0.01, 27.15], [-0.73, 6.55, 25.53], [-2.26, 3.91, 25.04], [-3.75, 6.56, 24.42], [-1.5, 2.64, 22.89], [5.3, 3.93, 22.88], [-1.49, 5.24, 22.99], [-3.76, 6.6, 21.19], [-0.91, 1.65, 20.52]], "largest_force_eV_per_A": 0.03}, "run_times": ["structure search with the learned potential PET-MAD and D3 (126 atoms): 153 s on 16 vCPUs (AMD EPYC).", "r²SCAN+rVV10 relaxation of a slab in our DFT code, 4 runs (54 to 126 atoms): 68 to 367 s each on 16 vCPUs (AMD EPYC).", "r²SCAN+rVV10 single point of a slab in our DFT code, 4 runs (54 to 126 atoms): 39 to 280 s each on 16 vCPUs (AMD EPYC, Intel Xeon).", "r²SCAN+rVV10 relaxation of a slab in our DFT code (54 atoms): 209 s on 16 vCPUs (AMD EPYC).", "r²SCAN+rVV10 single point of a slab in our DFT code (54 atoms): 107 s on 16 vCPUs (AMD EPYC)."]}